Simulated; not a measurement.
{"formula": "Ag2MgInF7", "space_group": "Imma", "property": "Seebeck coefficient against doping and temperature", "of": {"carriers": "electrons"}, "method": {"name": "Boltzmann equation at a constant relaxation time, on r²SCAN's bands with spin–orbit coupling", "program": "The DFT code and BoltzTraP2 26.3.1", "known_error": "In our only tests with gaps over 1 eV in r²SCAN, on three oxides and TiCoSb, whose gaps reach 2.2 eV, it fell short of all 14 measured coefficients, typically by a third."}, "notes": ["BoltzTraP2 interpolated the bands from 98 k-points that symmetry leaves distinct, and misses further points near the edges by about 1 meV.", "Each mass is that of one parabolic band with as many electrons and the same conductivity or Seebeck coefficient.", "The values without an axis are for grains of all orientations side by side.", "While one sign of carrier conducts, the coefficient depends on how the relaxation time changes with energy, and not on its length. The second set of values has scattering in proportion to the density of states, which in doped crystals missed measurements by more, nearly always falling short, and sometimes had the wrong sign.", "The highest power factor is sought among the dopings of 10¹⁷ to 10²¹ per cm³ that give the coefficient the carriers' own sign, and leave the Fermi level within 0.5 eV of the gap.", "Doping only moves the Fermi level in the static crystal's bands, which is crude at 10²¹ per cm³. Phonon drag and polarons are left out, and whether the crystal can be so doped or so heated isn't calculated.", "The remaining notes are on the crystal's structure and ground state.", "r²SCAN puts Cu's and Ag's filled d levels too high, so such a compound's gap is typically 1 to 2 eV too narrow, and can close."], "caution": "Some of these results are doubtful; see the notes after them.", "structure": {"cell": {"a": 7.466, "b": 10.582, "c": 7.803}, "sites": [["Ag", "4a", 0, 0, 0], ["Ag", "4c", 0.25, 0.25, 0.25], ["Mg", "4d", 0.25, 0.25, 0.75], ["In", "4b", 0, 0, 0.5], ["F", "4e", 0, 0.25, 0.8153], ["F", "8h", 0, 0.1012, 0.269], ["F", "16j", 0.2073, 0.1191, 0.5709]], "relaxed_in": "r²SCAN", "starting_structure": "a calculated one from the Materials Cloud three-dimensional crystals database, as copied in the data set Massive Atomic Diversity"}, "values": {"net_doping_per_cm3": [1e+18, 1e+19, 1e+20, 1e+21], "seebeck_coefficient_microvolt_per_K": {"300 K": [-410, -218, -71, null], "600 K": [-500, -304, -128, null], "900 K": [-553, -356, -171, null]}, "seebeck_coefficient_with_scattering_by_density_of_states_microvolt_per_K": {"300 K": [-361, -176, -47, null], "600 K": [-452, -258, -93, null], "900 K": [-504, -308, -129, null]}, "seebeck_coefficient_by_axis_microvolt_per_K": {"a": {"300 K": [-410, -219, -71, null], "600 K": [-500, -304, -129, null], "900 K": [-554, -357, -172, null]}, "b": {"300 K": [-410, -218, -71, null], "600 K": [-500, -304, -128, null], "900 K": [-553, -356, -171, null]}, "c": {"300 K": [-410, -218, -71, null], "600 K": [-500, -304, -128, null], "900 K": [-552, -356, -170, null]}}, "conductivity_over_relaxation_time_1e18_per_ohm_m_s": {"300 K": [0.053, 0.53, 5.2, null], "600 K": [0.052, 0.52, 5.1, null], "900 K": [0.051, 0.51, 5.0, null]}, "conductivity_over_relaxation_time_by_axis_1e18_per_ohm_m_s": {"a": {"300 K": [0.056, 0.55, 5.4, null], "600 K": [0.055, 0.54, 5.3, null], "900 K": [0.053, 0.53, 5.3, null]}, "b": {"300 K": [0.053, 0.53, 5.2, null], "600 K": [0.052, 0.52, 5.1, null], "900 K": [0.051, 0.51, 5.0, null]}, "c": {"300 K": [0.051, 0.51, 4.9, null], "600 K": [0.05, 0.5, 4.9, null], "900 K": [0.049, 0.49, 4.8, null]}}, "fermi_level_above_the_conduction_band_bottom_eV": {"300 K": [-0.06, 0.01, 0.14, null], "600 K": [-0.17, -0.05, 0.13, null], "900 K": [-0.31, -0.12, 0.1, null]}, "conductivity_mass_in_electron_masses": {"300 K": [0.53, 0.53, 0.55, null], "600 K": [0.54, 0.54, 0.55, null], "900 K": [0.55, 0.55, 0.56, null]}, "seebeck_mass_in_electron_masses": {"300 K": [0.52, 0.52, 0.53, null], "600 K": [0.53, 0.53, 0.53, null], "900 K": [0.53, 0.53, 0.53, null]}, "highest_power_factor_over_relaxation_time_1e10_W_per_m_K2_s": {"300 K": 3.0, "600 K": 8.4, "900 K": 15}, "doping_at_that_power_factor_per_cm3": {"300 K": 3e+19, "600 K": 9e+19, "900 K": 2e+20}, "seebeck_coefficient_at_that_power_factor_microvolt_per_K": {"300 K": -134, "600 K": -133, "900 K": -134}, "gap_of_these_bands_eV": 1.82}, "ground_state": {"method": "r²SCAN", "program": "dft", "energy_above_hull_meV_per_atom": 9, "magnetic_order": "none"}, "notes_on_the_results": {"notes": ["The bands have a gap of 1.82 eV, against a gap of 1.87 eV without spin–orbit coupling.", "Within 0.3 eV of their bottom, the conduction bands have minima at Γ (one valley).", "A null Seebeck coefficient at one doping is where the Fermi level would lie over 0.5 eV beyond the gap, which wasn't calculated."]}, "run_times": {"this_property": ["r²SCAN+SOC single point with band energies, 3 runs (22 atoms, 3×3×3 k-mesh): from 16 s (bands at 31 k-points) to 37 s (bands at 80 k-points) on 16 vCPUs (AMD EPYC), summing to 71 s.", "BoltzTraP2, band interpolation and Boltzmann transport (22 atoms, 17 bands, 98 irreducible k-points): 5 s on 4 vCPUs (Intel Xeon).", "BoltzTraP2, band interpolation and search for valleys (22 atoms, 17 bands, 98 irreducible k-points): 3 s on 4 vCPUs (Intel Xeon).", "Together these used 19 vCPU-minutes."]}}